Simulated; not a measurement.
{"formula": "Y8PdS3", "space_group": "P6_3mc", "property": "Bader charges", "method": {"name": "r²SCAN+rVV10, with Bader's analysis of an all-electron density by linearised augmented plane waves (LAPW), on the structure that was relaxed by PAW", "program": "The DFT code, after a first analysis in the DFT code", "known_error": "LAPW is used since a first analysis by PAW showed a very flat density between the atoms. There a small change of the density can create, remove or multiply the electrons outside the atoms, and the DFT code warns that even a small error or strain can change an atom's charge by over 1 e. We give no figure for LAPW's own error, and these values are for one functional, one volume and one k-mesh, and for its default basis. A larger basis can still change or remove a faint maximum."}, "notes": ["Sites are numbered by element in the order of the structure's list, and are given only where an element's atoms differ by 0.05 e or more.", "A Bader charge is not an oxidation state: in a salt it's usually smaller, and in an alloy it also counts how the atoms share the space.", "Our own script averages the atoms' charges, and gives any maximum of the density on a bond between two like atoms of a non-metal or metalloid to those atoms.", "Electrons between the atoms, as in an electride, count as an atom's unless the density has a maximum there."], "caution": "The crystal's structure or ground state is in some doubt; see the notes after the results.", "values": {"mean_charges_e": {"Y": 1.07, "Pd": -2.89, "S": -1.83}, "charges_of_unlike_sites_e": {"Y1": 1.07, "Y2": 0.72, "Y3": 1.21, "Y4": 1.03}, "mean_basin_volumes_Å3": {"Y": 24.5, "Pd": 41.3, "S": 27.8}, "electrons_outside_the_atoms_per_formula_unit": 0.17}, "structure": {"cell": {"a": 7.661, "c": 12.673}, "sites": [["Y", "2a", 0, 0, 0], ["Y", "2b", "1/3", "2/3", 0.2409], ["Y", "6c", 0.1598, 0.8402, 0.7462], ["Y", "6c", 0.4945, 0.5055, 1.0015], ["Pd", "2b", "1/3", "2/3", 0.6303], ["S", "6c", 0.1695, 0.8305, 0.3739]], "relaxed_in": "r²SCAN+rVV10", "starting_structure": "a calculated one from the Alexandria database"}, "ground_state": {"method": "r²SCAN+rVV10", "program": "dft", "energy_above_hull_meV_per_atom": 107, "magnetic_order": "ferrimagnetic", "kind_of_order_is_decided_in_this_method": false}, "notes_on_the_results": {"notes": ["The density has maxima away from the nuclei, whose 0.17 electrons per formula unit belong to no atom.", "Those maxima are faint: on the way to a nearby nucleus the density falls by at most 0.14%. The charges of a formula unit's atoms add up to the electrons outside the atoms, and so depend on them too.", "No other run in this record confirms LAPW's figures.", "The LAPW run was spin-polarised, and its cell of 24 atoms ended with an absolute magnetisation of 7.05 μB, for the first analysis's 7.02. Its warning lost_moment compares with the moments that it began with.", "The remaining notes are on the crystal's structure and ground state.", "The magnetic order is undecided, since the lowest states are too close to rank with confidence. DFT often gives a metal weak moments that the real one lacks, so this one's may not be real."]}, "run_times": {"this_property": ["r²SCAN+rVV10 single point with Bader charges, 2 runs (24 atoms, 196 k-points, spin-polarised): 3.1 to 7.6 min each on 16 vCPUs (AMD EPYC).", "r²SCAN+rVV10 all-electron LAPW single point with Bader charges (24 atoms, 196 k-points, spin-polarised): 46 min on 16 vCPUs (Intel Xeon).", "Together these used 15 vCPU-hours."]}}